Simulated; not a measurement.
{"formula": "Sc4TeSe2", "space_group": "Cmcm", "property": "band gap", "method": {"name": "HSE06, without phonons or spin–orbit coupling", "program": "dft", "known_error": "In our tests HSE06 closed several narrow gaps, of up to 0.3 eV, and an optical one of 0.75 eV. A zero can also be false where the real crystal has a lower symmetry."}, "notes": ["The calculation keeps the crystal's symmetry, so it could miss a gap that needs orbitals or charges to order, or atoms to pair."], "structure": {"cell": {"a": 3.825, "b": 12.649, "c": 12.859}, "sites": [["Sc", "4a", 0, 0, 0], ["Sc", "4c", 0, 0.4232, 0.25], ["Sc", "8f", 0, 0.2722, 0.6241], ["Te", "4c", 0, 0.0975, 0.25], ["Se", "8f", 0, 0.3627, 0.0583]], "relaxed_in": "r²SCAN", "starting_structure": "a calculated one from the Alexandria database"}, "values": {"band_gap_eV": 0.0, "band_gap_with_spin_orbit_eV": null}, "ground_state": {"method": "r²SCAN", "program": "dft", "energy_above_hull_meV_per_atom": 73, "band_gap_eV": 0.0, "band_gap_with_spin_orbit_eV": 0.0, "magnetic_order": "none"}, "notes_on_the_results": {"notes": ["HSE06 with spin–orbit coupling wasn't run, since so plain a metal would have no gap with it either."]}, "run_times": {"this_property": ["HSE06 single point with band energies (14 atoms, 96 k-points, bands at 10 k-points): 9.9 min on 32 vCPUs (Intel Xeon)."]}}